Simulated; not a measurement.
{"formula": "AgGaOS", "space_group": "P2_1/c", "property": "infrared spectrum", "method": {"name": "r²SCAN, from the harmonic vibrations at Γ and the Born charges", "program": "dft", "known_error": "In our tests of r²SCAN on 200 measured infrared and Raman lines of 41 crystals, half of the frequencies were within 1.6% and nine in ten within 7%, soft ones worst, but no intensity was compared with a measurement."}, "notes": ["By symmetry, the optical modes are 12Ag + 12Bg, seen in Raman spectra alone; and 11Au + 10Bu, seen in infrared spectra alone.", "Only a few kinds of bond are examined in naming a mode's motion, so it may also stretch others.", "The lines are at their harmonic, transverse frequencies, and a negative one is imaginary. Stability away from Γ wasn't calculated. Intensities are areas, averaged over directions and for a mole of the formula as it's written. A relative one has the largest as 100, and is null where symmetry forbids the line. Brackets give the direction of the field that is absorbed. Only the main shares of the kinetic energy are given.", "The remaining notes are on the crystal's structure and ground state.", "r²SCAN puts Cu's and Ag's filled d levels too high, so such a compound's gap is typically 0.6 to 1.1 eV too narrow, and can close."], "caution": "Some of these results are doubtful; see the notes after them.", "values": {"infrared_active_lines": 21, "strongest_line_cm-1": 521, "its_intensity_km_per_mol": 606, "total_intensity_km_per_mol": 1940, "highest_polar_longitudinal_frequency_cm-1": 687, "lines": [{"frequency_cm-1": -9, "symmetry": "Bg", "relative_intensity": null, "raman_active": true, "kinetic_energy": "Ag 89%"}, {"frequency_cm-1": 28, "symmetry": "Au (∥ b)", "relative_intensity": 0, "raman_active": false, "kinetic_energy": "Ag 60%, Ga 29%"}, {"frequency_cm-1": 29, "symmetry": "Ag", "relative_intensity": null, "raman_active": true, "kinetic_energy": "Ag 97%"}, {"frequency_cm-1": 37, "symmetry": "Ag", "relative_intensity": null, "raman_active": true, "kinetic_energy": "Ag 97%"}, {"frequency_cm-1": 41, "symmetry": "Bu (⊥ b)", "relative_intensity": 0, "raman_active": false, "kinetic_energy": "Ag 47%, Ga 41%"}, {"frequency_cm-1": 70, "symmetry": "Au (∥ b)", "relative_intensity": 0, "raman_active": false, "kinetic_energy": "Ag 72%, Ga 16%"}, {"frequency_cm-1": 75, "symmetry": "Bu (⊥ b)", "relative_intensity": 2, "raman_active": false, "kinetic_energy": "Ag 51%, S 28%, Ga 16%"}, {"frequency_cm-1": 85, "symmetry": "Ag", "relative_intensity": null, "raman_active": true, "kinetic_energy": "Ga 38%, Ag 38%"}, {"frequency_cm-1": 86, "symmetry": "Bu (⊥ b)", "relative_intensity": 2, "raman_active": false, "kinetic_energy": "Ag 68%, Ga 18%"}, {"frequency_cm-1": 86, "symmetry": "Bg", "relative_intensity": null, "raman_active": true, "kinetic_energy": "Ag 94%"}, {"frequency_cm-1": 97, "symmetry": "Au (∥ b)", "relative_intensity": 0, "raman_active": false, "kinetic_energy": "Ag 81%, S 17%"}, {"frequency_cm-1": 99, "symmetry": "Bg", "relative_intensity": null, "raman_active": true, "kinetic_energy": "Ag 72%, S 18%"}, {"frequency_cm-1": 102, "symmetry": "Ag", "relative_intensity": null, "raman_active": true, "kinetic_energy": "Ag 41%, O 29%, Ga 23%"}, {"frequency_cm-1": 133, "symmetry": "Bg", "relative_intensity": null, "raman_active": true, "kinetic_energy": "Ga 69%, S 15%"}, {"frequency_cm-1": 143, "symmetry": "Au (∥ b)", "relative_intensity": 0, "raman_active": false, "kinetic_energy": "Ga 58%, S 23%"}, {"frequency_cm-1": 165, "symmetry": "Ag", "relative_intensity": null, "raman_active": true, "kinetic_energy": "O 53%, Ga 31%"}, {"frequency_cm-1": 165, "symmetry": "Bg", "relative_intensity": null, "raman_active": true, "kinetic_energy": "Ga 70%, S 22%"}, {"frequency_cm-1": 171, "symmetry": "Ag", "relative_intensity": null, "raman_active": true, "kinetic_energy": "S 71%, Ga 23%"}, {"frequency_cm-1": 189, "symmetry": "Ag", "relative_intensity": null, "raman_active": true, "kinetic_energy": "Ga 69%, S 20%"}, {"frequency_cm-1": 200, "symmetry": "Au (∥ b)", "relative_intensity": 5, "raman_active": false, "kinetic_energy": "S 69%, Ag 15%"}, {"frequency_cm-1": 202, "symmetry": "Bu (⊥ b)", "relative_intensity": 5, "raman_active": false, "kinetic_energy": "S 78%, Ag 16%"}, {"frequency_cm-1": 203, "symmetry": "Bg", "relative_intensity": null, "raman_active": true, "kinetic_energy": "S 87%"}, {"frequency_cm-1": 223, "symmetry": "Au (∥ b)", "relative_intensity": 4, "raman_active": false, "kinetic_energy": "O 49%, Ga 29%, S 19%"}, {"frequency_cm-1": 241, "symmetry": "Bu (⊥ b)", "relative_intensity": 8, "raman_active": false, "kinetic_energy": "S 71%, Ag 20%"}, {"frequency_cm-1": 246, "symmetry": "Ag", "relative_intensity": null, "raman_active": true, "kinetic_energy": "S 66%, Ga 20%"}, {"frequency_cm-1": 247, "symmetry": "Au (∥ b)", "relative_intensity": 5, "raman_active": false, "kinetic_energy": "S 67%, Ag 16%"}, {"frequency_cm-1": 248, "symmetry": "Bg", "relative_intensity": null, "raman_active": true, "kinetic_energy": "O 81%"}, {"frequency_cm-1": 254, "symmetry": "Ag", "relative_intensity": null, "raman_active": true, "kinetic_energy": "Ga 51%, S 47%"}, {"frequency_cm-1": 257, "symmetry": "Bg", "relative_intensity": null, "raman_active": true, "kinetic_energy": "S 55%, Ag 26%"}, {"frequency_cm-1": 258, "symmetry": "Bu (⊥ b)", "relative_intensity": 14, "raman_active": false, "kinetic_energy": "Ga 57%, O 39%"}, {"frequency_cm-1": 273, "symmetry": "Au (∥ b)", "relative_intensity": 1, "raman_active": false, "kinetic_energy": "Ga 77%, O 17%"}, {"frequency_cm-1": 293, "symmetry": "Bu (⊥ b)", "relative_intensity": 5, "raman_active": false, "kinetic_energy": "O 44%, Ga 43%"}, {"frequency_cm-1": 330, "symmetry": "Bg", "relative_intensity": null, "raman_active": true, "kinetic_energy": "Ga 68%, S 27%"}, {"frequency_cm-1": 373, "symmetry": "Au (∥ b)", "relative_intensity": 6, "raman_active": false, "kinetic_energy": "S 74%, Ga 24%"}, {"frequency_cm-1": 376, "symmetry": "Bu (⊥ b)", "relative_intensity": 39, "raman_active": false, "kinetic_energy": "S 68%, Ga 30%"}, {"frequency_cm-1": 405, "symmetry": "Bg", "relative_intensity": null, "raman_active": true, "kinetic_energy": "S 53%, Ga 45%"}, {"frequency_cm-1": 432, "symmetry": "Ag", "relative_intensity": null, "raman_active": true, "kinetic_energy": "S 64%, Ga 30%"}, {"frequency_cm-1": 493, "symmetry": "Ag", "relative_intensity": null, "raman_active": true, "kinetic_energy": "O 87%", "motion": "stretches Ga–O"}, {"frequency_cm-1": 521, "symmetry": "Bu (⊥ b)", "relative_intensity": 100, "raman_active": false, "kinetic_energy": "O 81%, Ga 18%", "motion": "stretches Ga–O"}, {"frequency_cm-1": 527, "symmetry": "Bg", "relative_intensity": null, "raman_active": true, "kinetic_energy": "O 94%", "motion": "stretches Ga–O"}, {"frequency_cm-1": 552, "symmetry": "Au (∥ b)", "relative_intensity": 23, "raman_active": false, "kinetic_energy": "O 87%", "motion": "stretches Ga–O"}, {"frequency_cm-1": 644, "symmetry": "Au (∥ b)", "relative_intensity": 40, "raman_active": false, "kinetic_energy": "O 93%", "motion": "stretches Ga–O"}, {"frequency_cm-1": 645, "symmetry": "Bu (⊥ b)", "relative_intensity": 59, "raman_active": false, "kinetic_energy": "O 93%", "motion": "stretches Ga–O"}, {"frequency_cm-1": 751, "symmetry": "Ag", "relative_intensity": null, "raman_active": true, "kinetic_energy": "O 94%", "motion": "stretches Ga–O"}, {"frequency_cm-1": 787, "symmetry": "Bg", "relative_intensity": null, "raman_active": true, "kinetic_energy": "O 97%", "motion": "stretches Ga–O"}]}, "structure": {"cell": {"a": 9.218, "b": 5.508, "c": 5.834, "beta": 98.09}, "sites": [["Ag", "4e", 0.0398, 0.2183, 0.3365], ["Ga", "4e", 0.3992, 0.0887, 0.3128], ["O", "4e", 0.4578, 0.1626, 0.6294], ["S", "4e", 0.1906, 0.5384, 0.6181]], "relaxed_in": "r²SCAN", "starting_structure": "a calculated one from the Open Quantum Materials Database"}, "ground_state": {"method": "r²SCAN", "program": "dft", "energy_above_hull_meV_per_atom": 103, "magnetic_order": "none"}, "notes_on_the_results": {"notes": ["The Born charges, as means over directions and each element's atoms, are 0.89 for Ag, 3.07 for Ga, −2.44 for O and −1.51 for S. A line's dipole needn't follow from the mean Born charges, since their principal values run from 0.51 to 1.22 for Ag, from 2.23 to 4.16 for Ga, from −3.52 to −1.21 for O and from −2.18 to −1.02 for S.", "The lowest vibration at Γ, at 9i cm⁻¹, is too near zero to tell whether the crystal would distort.", "The remaining notes are on the crystal's structure and ground state.", "The crystal's relaxation began in space group P2_1 with 16 atoms in the primitive cell, and ended within 0.03 Å of the higher symmetry of space group P2_1/c.", "Started from a learned potential's guess instead, DFT relaxes the crystal into another form, with space group P2_1/c and 18.66 Å³ per atom, which is 7 meV per atom lower, and which the energy above the hull doesn't count."]}, "run_times": {"this_property": ["r²SCAN DFPT Γ-point phonons, permittivity and Born charges with their ground state (16 atoms, 90 k-points, further k-points of its own for the field's response): 8 s on one H100 GPU."]}}